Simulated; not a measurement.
{"formula": "LaPd2Au", "space_group": "P4/mmm", "property": "relaxed structure and formation energy", "method": {"name": "r²SCAN", "program": "dft", "known_error": "On alloys and other crystals with few anions or none in our tests, it missed measured formation enthalpies by 0.05 eV per atom and volumes by 1.5% on average. Its competing phases and elements may have used any of our builds. Put on one zero, their energies agreed within 0.13 meV per atom in nine of ten, but about one magnetic run in fifty ended in another state."}, "notes": ["A learned potential took the relaxation's first steps, and DFT finished it. No distortion of lower symmetry was looked for, except any that an order of spins or orbitals brings, so the crystal may be unstable against one.", "The values with spin–orbit coupling rest on a further run, with no atom moved. All the others leave it out.", "The hull is built from a list of measured and predicted phases of these elements, in the same method. Most of those were relaxed by a learned potential and then loosely by DFT, which in a few left the potential's cell as it was.", "In our tests the cohesive energies of 22 transition metals missed by 0.4 eV per atom on average, and a compound carries its elements' errors in proportion.", "The states at the Fermi level are averaged over about 0.1 eV.", "The formation energy is relative to double hcp La, fcc Pd (ferromagnetic in r²SCAN, unlike the real metal; the moments lower that metal by about 10 meV per Pd atom) and fcc Au."], "structure": {"cell": {"a": 4.349, "c": 4.133}, "sites": [["La", "1a", 0, 0, 0], ["Pd", "2e", 0, 0.5, 0.5], ["Au", "1c", 0.5, 0.5, 0]], "relaxed_in": "r²SCAN", "before_relaxation": {"source": "a calculated one from the Alexandria database", "space_group": "P4/mmm", "cell": {"a": 4.377, "c": 4.16}, "sites": [["La", "1a", 0, 0, 0], ["Pd", "2e", 0, 0.5, 0.5], ["Au", "1c", 0.5, 0.5, 0]]}}, "values": {"formation_energy_eV_per_atom": -0.741, "energy_above_hull_meV_per_atom": 76, "cohesive_energy_eV_per_atom": 4.63, "band_gap_eV": 0.0, "states_at_fermi_level_per_eV_per_atom": 0.23, "unenhanced_sommerfeld_coefficient_mJ_per_K2_per_mol_of_atoms": 0.54, "density_g_per_cm3": 11.66, "volume_Å3_per_atom": 19.54, "magnetic_order": "none", "formation_energy_with_spin_orbit_eV_per_atom": -0.743, "band_gap_with_spin_orbit_eV": 0.0, "states_at_fermi_level_with_spin_orbit_per_eV_per_atom": 0.23, "dimensions_of_bonding": 3, "is_polar": false, "nearest_neighbours_Å": {"La–Pd": 3.0, "Pd–Au": 3.0}, "neighbours": {"La": "8 Pd at 3.00 Å and 4 Au at 3.08 Å [cuboctahedron]", "Pd": "4 La at 3.00 Å, 4 Au at 3.00 Å and 4 Pd at 3.08 Å [cuboctahedron]", "Au": "8 Pd at 3.00 Å and 4 La at 3.08 Å [cuboctahedron]"}, "lowest_mixture_of_other_formulas": [{"formula": "LaPd3", "space_group": "Pm-3m", "share_of_atoms": 0.5, "formation_energy_eV_per_atom": -0.82, "structure_is_from": "the Materials Project"}, {"formula": "LaPdAu2", "space_group": "Cmcm", "share_of_atoms": 0.5, "formation_energy_eV_per_atom": -0.814, "structure_is_from": "Alexandria"}], "energy_above_that_mixture_meV_per_atom": 76}, "notes_on_the_results": {"notes": ["Another structure of this formula, one from Alexandria in space group Pmma, lies 54 meV per atom below the crystal. That structure has a formation energy of −0.794 eV per atom and 20.6 Å³ per atom, and is listed with 8 atoms in its primitive cell. On its own mesh of k-points, that structure's gap is zero in r²SCAN.", "No lower state came from starting with parallel spins.", "Its electrons could fill whole bands, but these overlap the next by at least 1.97 eV."]}, "run_times": {"relaxation_and_ground_state": ["The learned potential PET-MAD, first guess at the structure, which DFT may not use (4 atoms): 16 s on 4 vCPUs (Intel Xeon).", "r²SCAN single point, 4 runs (4 atoms): from 5 s (384 k-points, light settings) to 7 s (384 k-points, spin-polarised, light settings) on 4 vCPUs (AMD EPYC), summing to 25 s.", "r²SCAN relaxation (4 atoms, 432 k-points, 4 steps): 9 s on 4 vCPUs (Intel Xeon).", "r²SCAN relaxation (4 atoms, 2,662 k-points, 5 steps): 10 s on 16 vCPUs (AMD EPYC).", "r²SCAN single point with band energies (4 atoms, 588 k-points, bands at 258 k-points): 8 s on 4 vCPUs (AMD EPYC).", "r²SCAN single point with density of states (4 atoms, 2,000 k-points): 14 s on 4 vCPUs (AMD EPYC).", "r²SCAN+SOC single point with density of states (4 atoms, 2,000 k-points): 15 s on 16 vCPUs (AMD EPYC).", "Together these used 11 vCPU-minutes."]}}